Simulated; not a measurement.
{"material": "amorphous Zr₆₅N₃₅", "family": "amorphous metals", "design": {"base": "Zr", "second": "N", "second_percent": 35, "third": null, "third_percent": 0, "fourth": null, "fourth_percent": 0}, "nominal_atomic_percent": {"N": 35.0, "Zr": 65.0}, "method": "One cell of this glass, which learned potentials quenched from the melt and DFT then relaxed. One cell's values scatter about the glass's. Where there is nitrogen, springs keep its atoms from pairing while a cell is hot, so a real melt might lose that nitrogen as gas. So fast a quench leaves more disorder than a real glass has, and the composition may really crystallise or unmix. VASP then calculated the cells in r²SCAN at one k-point, without spin. A cell counts as relaxed if no force is over 0.15 eV/Å. A learned potential proposes how the ions follow a strain, and directions in which it slides are pinned. That can leave one cell's modulus a fifth too high. The moduli are Voigt's averages, an upper bound. Neighbours are counted within the mean of their solid-angle shells (but within 0.4 Å of the sum of their covalent radii for a pair with N), and their means are over the atoms. The mean bond length averages each kind of bond's median. The formation energy is from the elements' crystals and molecules, whose runs had their own cutoff and k-meshes, with no correction.", "check_against_measurements": {"summary": "Against measurements on amorphous metals, this method's mean error, and its root-mean-square error in a change, were: density 3% high and 9% (31 cases); Young's modulus 9% low and 17% (58 cases, and 2 with no value). Over amorphous materials of all sorts, they were 1% high and 2% for 50 bond lengths, and 1% high and 13% for 53 coordination numbers. No formation energy or thermal conductivity was compared. Magnetisations were compared almost only for alloys rich in Fe, Co and Ni. The spins start parallel, so a dilute alloy can keep a moment here and really be no ferromagnet, as Co₄₅Y₅₅ did, with 0.12 T.", "properties": {"density": {"bar": "missed, with an error in a change of 9%, against a bar of 5.5% and 80% for predicting no change", "least_change_taken_as_resolved": "10%"}, "Young's modulus": {"bar": "missed, with an error in a change of 17% (20% among films), against a bar of 11% and 81% for predicting no change", "least_change_taken_as_resolved": "22%"}}}, "caution": "Some of these results are doubtful; see the notes after them.", "atoms_in_the_cell": {"N": 34, "Zr": 63}, "density_g_per_cm3": 6.355, "mean_coordination": 10.124, "mean_bond_length_angstrom": 2.86, "formation_energy_ev_per_atom": -1.088, "failures": ["It gave no elastic constants. The learned potential, which proposes the ions' moves, kept sliding into other minima."], "structure_from_the_learned_potential": {"cubic_cell_side_angstrom": 11.784, "positions_angstrom": {"N": [[0.082, 2.916, 4.448], [9.284, 5.564, 0.325], [4.825, 11.416, 1.85], [10.967, 9.554, 11.47], [8.599, 1.371, 5.658], [6.468, 1.022, 10.632], [5.931, 4.888, 9.113], [3.706, 3.045, 9.174], [10.407, 1.168, 9.359], [11.471, 3.612, 1.292], [5.779, 9.013, 4.87], [9.61, 4.816, 3.569], [8.466, 8.212, 1.193], [8.776, 10.279, 8.11], [3.255, 3.511, 6.042], [6.96, 3.99, 2.054], [6.334, 8.772, 7.757], [1.766, 5.634, 7.28], [4.092, 2.854, 0.631], [0.594, 8.235, 7.56], [9.235, 10.027, 5.025], [2.107, 5.208, 11.356], [2.129, 8.675, 2.619], [10.161, 4.629, 6.793], [11.32, 4.336, 9.877], [11.434, 11.35, 6.866], [8.154, 3.165, 8.901], [2.488, 4.619, 2.959], [1.726, 0.856, 3.551], [1.422, 1.491, 0.608], [5.057, 0.348, 7.999], [11.378, 7.042, 3.776], [7.637, 10.897, 2.511], [2.01, 9.354, 11.322]], "Zr": [[3.341, 8.652, 4.496], [0.581, 0.462, 8.647], [1.684, 4.249, 9.447], [9.691, 3.114, 5.112], [9.828, 6.776, 2.305], [0.523, 8.486, 1.082], [7.216, 6.128, 1.061], [7.848, 4.816, 10.342], [3.268, 1.004, 1.906], [4.748, 10.194, 6.963], [7.819, 8.734, 3.282], [7.545, 9.872, 6.242], [11.739, 1.678, 2.427], [10.795, 9.155, 3.971], [2.708, 7.497, 7.845], [1.595, 10.089, 6.699], [2.957, 1.674, 10.684], [10.553, 9.352, 7.037], [6.576, 11.533, 0.708], [4.716, 4.239, 2.363], [7.025, 8.904, 11.492], [4.149, 4.698, 7.734], [2.407, 2.793, 4.163], [3.366, 1.656, 7.37], [0.799, 7.2, 5.528], [2.588, 7.236, 10.812], [0.122, 4.814, 3.324], [9.192, 3.774, 1.56], [1.417, 10.613, 3.284], [5.335, 3.328, 5.313], [6.781, 11.082, 9.071], [0.473, 8.951, 9.674], [7.537, 4.7, 7.393], [4.915, 7.344, 0.3], [9.72, 7.657, 11.212], [0.779, 3.981, 6.358], [4.434, 4.562, 10.843], [6.287, 2.676, 0.444], [2.583, 6.617, 2.107], [1.992, 3.631, 1.01], [7.425, 5.129, 3.835], [8.542, 1.645, 10.467], [11.582, 5.413, 11.716], [8.329, 8.065, 8.53], [3.267, 5.54, 4.933], [9.785, 6.26, 5.421], [5.97, 2.454, 9.014], [8.858, 0.072, 3.969], [3.236, 10.34, 9.714], [0.357, 0.889, 5.399], [6.04, 7.225, 6.091], [5.294, 7.37, 3.16], [9.477, 0.462, 7.392], [3.529, 9.738, 1.189], [6.56, 0.955, 6.285], [5.601, 7.171, 9.143], [0.92, 11.249, 0.017], [9.585, 10.159, 1.312], [11.53, 2.346, 11.092], [11.337, 6.229, 8.249], [10.283, 3.257, 8.432], [9.829, 10.723, 10.023], [5.671, 10.877, 3.711]]}}, "structure_relaxed_by_dft": {"cubic_cell_side_angstrom": 11.76, "positions_angstrom": {"N": [[0.056, 2.969, 4.421], [9.272, 5.597, 0.295], [4.693, 11.365, 1.994], [10.97, 9.511, 11.456], [8.922, 1.363, 5.739], [6.536, 0.971, 10.677], [6.03, 4.821, 9.021], [3.713, 3.031, 9.06], [10.462, 1.114, 9.343], [11.472, 3.695, 1.261], [5.824, 9.096, 4.885], [9.536, 4.92, 3.555], [8.413, 8.246, 1.187], [8.78, 10.123, 8.105], [3.521, 3.33, 5.938], [6.911, 4.026, 2.089], [6.267, 8.815, 7.825], [2.158, 5.515, 7.034], [4.048, 2.861, 0.591], [0.631, 8.143, 7.535], [9.203, 10.032, 5.0], [2.074, 5.151, 11.113], [2.049, 8.848, 2.708], [10.015, 4.566, 6.734], [11.215, 4.319, 9.813], [11.4, 11.283, 6.866], [8.142, 2.959, 8.771], [2.427, 4.615, 3.013], [1.622, 0.945, 3.497], [1.364, 1.559, 0.601], [5.133, 0.304, 8.115], [11.437, 7.052, 3.675], [7.551, 10.94, 2.554], [2.027, 9.335, 11.32]], "Zr": [[3.271, 8.716, 4.55], [0.673, 0.425, 8.622], [1.642, 4.248, 9.271], [9.67, 3.178, 4.994], [9.777, 6.811, 2.26], [0.513, 8.455, 1.053], [7.146, 6.039, 0.944], [8.075, 4.677, 10.284], [3.241, 1.08, 1.851], [4.77, 10.218, 6.988], [7.811, 8.785, 3.28], [7.555, 9.885, 6.237], [11.632, 1.787, 2.363], [10.763, 9.115, 3.984], [2.727, 7.442, 7.784], [1.636, 10.106, 6.577], [2.863, 1.696, 10.591], [10.592, 9.278, 7.066], [6.448, 11.535, 0.798], [4.648, 4.309, 2.362], [6.839, 8.851, 11.61], [4.257, 4.59, 7.628], [2.35, 2.793, 4.216], [3.502, 1.532, 7.327], [0.783, 7.149, 5.536], [2.622, 7.195, 10.755], [0.12, 4.854, 3.283], [9.15, 3.812, 1.596], [1.181, 10.734, 3.168], [5.438, 3.02, 5.045], [6.799, 10.967, 9.122], [0.513, 8.85, 9.641], [7.544, 4.598, 7.329], [4.74, 6.981, 0.662], [9.647, 7.67, 11.142], [0.62, 4.151, 6.303], [4.466, 4.504, 10.725], [6.285, 2.701, 0.495], [2.416, 6.709, 2.412], [2.015, 3.749, 0.945], [7.334, 5.197, 3.855], [8.583, 1.496, 10.593], [11.557, 5.466, 11.634], [8.276, 7.941, 8.466], [3.355, 5.515, 4.983], [9.729, 6.309, 5.427], [5.992, 2.365, 9.113], [8.823, 0.116, 3.964], [3.227, 10.34, 9.74], [0.168, 0.914, 5.378], [6.066, 7.245, 6.078], [5.284, 7.585, 3.174], [9.486, 0.361, 7.493], [3.464, 9.708, 1.219], [6.768, 1.046, 6.431], [5.584, 7.113, 9.176], [0.909, 11.282, 11.746], [9.587, 10.214, 1.284], [11.481, 2.419, 11.031], [11.008, 6.16, 8.299], [10.26, 3.149, 8.365], [9.875, 10.619, 9.966], [5.677, 11.025, 3.847]]}}, "notes_on_the_results": {"known_limit": "This method's moduli of metallic glasses are probably too high for r²SCAN, because DFT's stresses are taken along the ions' moves that a learned potential proposes. "}, "run_times": ["melt and quench on the learned potential PET-MAD-S 1.6 (with VASP's single points, to correct its pressure), 6 runs (97 to 102 atoms): 10,243 to 17,721 s each on 4 vCPUs (AMD EPYC).", "r²SCAN relaxation in VASP, 5 runs (97 to 102 atoms): 1,970 to 5,222 s each on 16 vCPUs (AMD EPYC, Intel Xeon).", "r²SCAN elastic constants in VASP, with no result: 708 s on 16 vCPUs (AMD EPYC).", "r²SCAN elastic constants in VASP, 4 runs (98 to 102 atoms): 2,534 to 3,990 s each on 16 vCPUs (AMD EPYC)."]}